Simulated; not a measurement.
{"formula": "Ag2SnTeS2", "space_group": "Imm2", "property": "point defect", "of": {"defect": "F on S's site"}, "method": {"name": "HSE06 supercell at one k-point, with the atoms held where r²SCAN+rVV10 left them after a search in PBEsol, and corrected for its size", "program": "VASP 6.6.1, with our DFT code for the band gap and the permittivities, and pydefect 0.10.1 for the correction", "known_error": "Twenty donors' levels were 0.13 eV from measured ones on average, but the eight deeper than 0.1 eV were 0.3 off and the worst 1.2."}, "notes": ["Charges from +1 to −1 were calculated, in a supercell of 48 atoms whose images lie 10.5 Å apart. There, at one mean-value k-point, away from Γ, VASP relaxed twelve defect structures with PBEsol, and then, with r²SCAN+rVV10, the best at each charge that the defect held. A relaxation stops, often at its first step in the second functional, once it is predicted to gain under 4 meV more in the first or 8 meV in the second, and that gain is counted. One that runs out of steps may have up to 50 meV left. The size correction (after Kumagai and Oba) uses a static permittivity of 10.4 to 12.3 by axis, from our DFT code's perturbation theory with r²SCAN. That functional gives this crystal a direct gap of only 0.37 eV, so the permittivity is a rough one, from a coarse k-mesh that avoids the points of high symmetry.", "VASP then ran HSE06 on three of the defect's structures and on the perfect cell, with the atoms held. Those are the states that were stable in r²SCAN or might become so, and the hybrid hasn't tested any other charge. The valence-band top is the perfect cell's highest level, moved by r²SCAN's step from its k-point to the true top, and the gap of 0.9 eV is HSE06's by our DFT code. These values leave out spin–orbit coupling, which hardly changes the ground state's gap.", "Only the nearest neighbours are listed, so longer bonds may be left out.", "The remaining notes are on the crystal's structure and ground state.", "r²SCAN+rVV10 puts Cu's and Ag's filled d levels too high, so such a compound's gap is typically 0.6 to 1.1 eV too narrow, and can close."], "caution": "Some of these results are doubtful; see the notes after them.", "structure": {"cell": {"a": 4.295, "b": 12.346, "c": 6.053}, "sites": [["Ag", "4d", 0, 0.3155, 0], ["Sn", "2a", 0, 0, 0.0825], ["Te", "2b", 0, 0.5, 0.284], ["S", "4d", 0, 0.1661, 0.286]], "relaxed_in": "r²SCAN+rVV10", "starting_structure": "a calculated one, made by putting other elements into a structure from the Materials Project or the Crystallography Open Database and relaxing it with the learned potential PET-OMat"}, "values": {"host_band_gap_eV": 0.94}, "ground_state": {"method": "r²SCAN+rVV10", "program": "our DFT code", "energy_above_hull_meV_per_atom": 67, "magnetic_order": "none"}, "notes_on_the_results": {"notes": ["As the Fermi level rises through the gap, the defect's charge seems to go from +1 to −1. (+1/−1) isn't settled: at a charge of 0, not every starting structure settled in the search for a distortion that traps its electron. Whatever that state's energy, the charges +1 and −1 cross 0.84 eV above the valence-band top and 0.10 eV below the conduction-band bottom, so the donor level is at least that deep. The charge of −1 may not be stable at all, since the state at a charge of 0 may lie lower.", "Counting from the valence-band top, the study from r²SCAN+rVV10's energies, in the same gap, has (+1/−1) unsettled at 0.62 eV.", "At a charge of +1, it has 1 Sn at 1.98 Å, where S had 1 Sn at 2.39 Å and 3 Ag at 2.52 Å (of which 3 Ag are now 3.11 to 3.43 Å away), and lies 0.7 Å off the site. At a charge of −1, it has 1 Sn at 2.09 Å, where S had 1 Sn at 2.39 Å and 3 Ag at 2.52 Å (of which 3 Ag are now 2.86 to 3.75 Å away), and lies 1.5 Å off the site, and one Sn atom has moved 1.0 Å towards the defect's site.", "Not every starting structure settled in the search for a distortion that traps an electron at a charge of +1, so a lower state at a charge of 0 may have been missed.", "These further numbers aren't settled. By HSE06's own states, at +1, 0 and −1, (+1/0) lies 0.25 eV inside the conduction band."]}, "run_times": {"this_property": ["Our DFT code, r²SCAN single point, 2 runs (6 atoms): 9 s (72 k-points) and 19 s (243 k-points) on 4 vCPUs.", "Our DFT code, r²SCAN single point with band energies, 5 runs (6 atoms, 135 k-points): from 8 s (bands at 8 k-points) to 14 s (bands at 5 k-points) on 4 vCPUs, summing to 51 s.", "Our DFT code, HSE06 single point with band energies (6 atoms, 135 k-points, bands at 4 k-points): 50 s on 16 vCPUs (AMD EPYC).", "Our DFT code, HSE06 single point (6 atoms, 135 k-points): 38 s on 16 vCPUs (AMD EPYC).", "Our DFT code, r²SCAN DFPT permittivity and Born charges with their ground state (6 atoms, 48 k-points): 2.9 min on 4 vCPUs (Intel Xeon 6975P-C).", "Our DFT code, r²SCAN DFPT Γ-point phonons with their ground state (6 atoms, 48 k-points): 12 min on 4 vCPUs (Intel Xeon Platinum 8488C).", "pydefect, finite-size charge corrections, 16 runs: 2 to 3 s each on 4 vCPUs, summing to 34 s.", "Its runs, timed or not, include those on the perfect crystal, and the semilocal search for the defect's structures."]}}